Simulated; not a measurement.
{"formula": "SiAs4Se8", "space_group": "F-43m", "property": "Pockels effect", "method": {"name": "r²SCAN perturbation theory for χ⁽²⁾, the Raman tensors and the Born charges, and r²SCAN+rVV10 finite displacements for the vibrations at Γ, in a clamped cell at 0 K and at low optical frequency", "program": "The DFT code, with our own scripts for combining those by Veithen, Gonze and Ghosez's formula", "known_error": "In our tests on three crystals whose gaps in r²SCAN are under 1.5 eV, CdSe's r was 0.9 times the measured one, GaAs's 1.4 times, and CuCl's had the wrong sign."}, "notes": ["r is in Voigt's notation, with x, y and z along a, b and c. Symmetry gives the entries that aren't listed, and all change sign in the inverted crystal.", "Each largest value is over all polarisations of the light and directions of the field. The field's sense, which isn't given, is the one that makes r positive, and its parts' signs follow that.", "A field E changes the refractive index n by −n³rE/2.", "A direction in square brackets is a lattice vector's."], "caution": "The crystal's structure or ground state is in some doubt; see the notes after the results.", "structure": {"cell": {"a": 10.911}, "sites": [["Si", "4a", 0, 0, 0], ["As", "16e", 0.3853, 0.3853, 0.3853], ["Se", "16e", 0.1207, 0.1207, 0.1207], ["Se", "16e", 0.6193, 0.6193, 0.6193]], "relaxed_in": "r²SCAN+rVV10", "starting_structure": "a calculated one from the Open Quantum Materials Database"}, "values": {"largest_r_pm_per_V": 1.87, "largest_n3r_pm_per_V": 87.8, "largest_n3r_over_the_permittivity_along_the_field_pm_per_V": 3.21, "of_the_largest_r": {"light_polarised": "along [111]", "field": "along [111]", "electrons_part_pm_per_V": 0.65, "ions_part_pm_per_V": 1.21, "clamped_permittivity_along_the_field": 27.4, "vibrations_that_give_most": [{"frequency_cm-1": 107, "part_pm_per_V": 0.63, "kinetic_energy": "80% on Se and 20% on As"}, {"frequency_cm-1": 91, "part_pm_per_V": 0.55, "kinetic_energy": "51% on Se and 40% on As"}, {"frequency_cm-1": 381, "part_pm_per_V": -0.32, "kinetic_energy": "82% on Si and 16% on Se"}]}, "r_pm_per_V": {"r41": 1.62}, "electrons_parts_pm_per_V": {"r41": 0.57}, "ions_parts_pm_per_V": {"r41": 1.05}, "refractive_index": 3.61}, "ground_state": {"method": "r²SCAN+rVV10", "program": "dft", "energy_above_hull_meV_per_atom": 49, "magnetic_order": "none"}, "notes_on_the_results": {"notes": ["The electrons' response keeps r²SCAN's own gap, which is about 1.2 eV on its k-mesh, though a mesh can miss the band edges. The cell is clamped, as above its acoustic resonances, so the part that a piezoelectric strain adds is left out.", "The product n³r is largest for about the same light and field as r.", "The ratio of n³r to the clamped permittivity along the field is largest for about the same light and field as r.", "The remaining notes are on the crystal's structure and ground state.", "At its size, the gap in r²SCAN+rVV10 is typically 20 to 40% too narrow, by our tests, and can be under half the real one."]}, "run_times": {"this_property": ["r²SCAN DFPT Raman tensors and χ⁽²⁾ with their ground state (13 atoms, 3×3×3 k-mesh, 6×6×6 k-mesh for the density and further k-points of its own for the field's response): 2.9 min on 16 vCPUs (AMD EPYC).", "r²SCAN+rVV10 finite-difference Γ-point phonons with their ground state (13 atoms, 4×4×4 k-mesh): 46 s on 16 vCPUs (AMD EPYC).", "r²SCAN DFPT permittivity and Born charges with their ground state (13 atoms, 4×4×4 k-mesh, 6×6×6 k-mesh for the density and further k-points of its own for the field's response): 38 s on 16 vCPUs (AMD EPYC).", "Together these used 69 vCPU-minutes."]}}